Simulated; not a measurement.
{"formula": "Na2Nb2MoS6", "space_group": "R32", "property": "relaxed structure and formation energy", "method": {"name": "r²SCAN", "program": "dft", "known_error": "On compounds other than oxides and halides in our tests, it missed measured formation enthalpies by 0.06 eV per atom and volumes by 1.6% on average. Its competing phases and elements may have used any of our builds. Put on one zero, their energies agreed within 0.13 meV per atom in nine of ten, but about one magnetic run in fifty ended in another state."}, "notes": ["A learned potential took the relaxation's first steps, and DFT finished it. No distortion of lower symmetry was looked for, except any that an order of spins or orbitals brings, so the crystal may be unstable against one.", "The hull is built from a list of measured and predicted phases of these elements, in the same method. Most of those were relaxed by a learned potential and then loosely by DFT, which in a few left the potential's cell as it was.", "In our tests the cohesive energies of 22 transition metals missed by 0.4 eV per atom on average, and a compound carries its elements' errors in proportion.", "The formation energy is relative to bcc Na, bcc Nb, bcc Mo and orthorhombic S₈.", "Our list of phases has no other structure of this formula, so none was compared.", "The gap in r²SCAN is typically 20 to 30% too narrow, by our tests."], "values": {"formation_energy_eV_per_atom": -1.338, "energy_above_hull_meV_per_atom": 0, "cohesive_energy_eV_per_atom": 4.83, "band_gap_eV": 1.16, "gap_is_direct": false, "least_direct_gap_eV": 1.24, "density_g_per_cm3": 4.12, "volume_Å3_per_atom": 19.08, "magnetic_order": "none", "dimensions_of_bonding": 3, "is_polar": false, "nearest_neighbours_Å": {"Mo–S": 2.45, "Nb–S": 2.47, "Na–S": 2.84}, "neighbours": {"Na": "6 S at 2.84 Å [distorted NaS₆ trigonal prism]", "Nb": "6 S (3 at 2.47 and 3 at 2.49 Å), 3 Mo at 3.33 Å and 3 Nb at 3.33 Å [NbS₆ trigonal prism]", "Mo": "6 S at 2.45 Å and 6 Nb at 3.33 Å [MoS₆ trigonal prism]", "S": "1 Mo at 2.45 Å, 2 Nb at 2.47 and 2.49 Å and 2 Na at 2.84 Å"}, "shortest_distances_of_other_pairs_Å": {"Na–Na": 3.33, "Na–Nb": 3.63, "Na–Mo": 3.66}, "lowest_mixture_of_other_formulas": [{"formula": "NaNbS2", "space_group": "P6_3/mmc", "share_of_atoms": 0.727, "formation_energy_eV_per_atom": -1.433, "structure_is_from": "the Materials Project"}, {"formula": "MoS2", "space_group": "P6_3/mmc", "share_of_atoms": 0.273, "formation_energy_eV_per_atom": -0.977, "structure_is_from": "the Materials Project"}], "energy_above_that_mixture_meV_per_atom": -29}, "structure": {"cell": {"a": 5.768, "c": 21.854}, "sites": [["Na", "6c", 0, 0, 0.1675], ["Nb", "6c", 0, 0, 0.3335], ["Mo", "3a", 0, 0, 0], ["S", "18f", 0.0012, 0.3291, 0.0709]], "relaxed_in": "r²SCAN", "before_relaxation": {"source": "a calculated one, made by putting other elements into a structure from the Materials Project or the Crystallography Open Database and relaxing it with the learned potential PET-OMat", "space_group": "R32", "cell": {"a": 5.791, "c": 21.973}, "sites": [["Na", "6c", 0, 0, 0.1684], ["Nb", "6c", 0, 0, 0.3333], ["Mo", "3a", 0, 0, 0], ["S", "18f", 0.0022, 0.3279, 0.0706]]}}, "notes_on_the_results": {"notes": ["Through its 6 S, Na shares faces with 1 Nb and 1 Mo, edges with 3 Na, and corners with 9 Nb and 3 Mo. Through its 6 S, Nb shares a face with 1 Na, edges with 3 Nb and 3 Mo, and corners with 9 Na. Through its 6 S, Mo shares faces with 2 Na, edges with 6 Nb, and corners with 6 Na.", "No moments survive from a start with parallel spins.", "The band gap is indirect, from the zone-boundary point k = (0, 0, 1.5) to Γ. The least direct gap lies at the zone-boundary point k = (0, 0, 1.5). Here k is in the reciprocal axes of the conventional cell."]}, "run_times": {"relaxation_and_ground_state": ["The learned potential PET-MAD, first guess at the structure, which DFT may not use (11 atoms): 15 s on 4 vCPUs (Intel Xeon).", "r²SCAN single point, 2 runs (11 atoms): 12 s (50 k-points, spin-polarised) and 13 s (196 k-points) on 4 vCPUs (Intel Xeon 6975P-C).", "r²SCAN relaxation (11 atoms, 50 k-points, 6 steps): 17 s on 4 vCPUs (Intel Xeon 6975P-C).", "r²SCAN single point with band energies, 3 runs (11 atoms, 50 k-points): from 7 s (bands at 15 k-points) to 14 s (bands at 25 k-points) on 4 vCPUs, summing to 30 s.", "Together these used 5.8 vCPU-minutes."]}}